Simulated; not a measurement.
{"formula": "Sr2BiSnSe5", "space_group": "Cmc2_1", "property": "relaxed structure and formation energy", "method": {"name": "r²SCAN+rVV10", "program": "dft"}, "notes": ["The values with spin–orbit coupling rest on a further run, with no atom moved. All the others leave it out. In our tests on four compounds of Pb, formation energies lay 0.12 eV per atom below measured enthalpies on average without the coupling, and 0.03 below with it.", "The hull is built from a list of measured and predicted phases of these elements, in the same method. Most of those were relaxed by a learned potential and then loosely by DFT, which in a few left the potential's cell as it was.", "Without spin–orbit coupling, which lowers free atoms of Tl, Pb, Bi and Po, the cohesive energy is too high.", "The states at the Fermi level are averaged over about 0.1 eV.", "A label such as Sr1 counts that element's sites, in the structure's order.", "Our list of phases has no other structure of this formula, so none was compared."], "values": {"formation_energy_eV_per_atom": -1.252, "energy_above_hull_meV_per_atom": 60, "cohesive_energy_eV_per_atom": 3.85, "band_gap_eV": 0.0, "states_at_fermi_level_per_eV_per_atom": 0.16, "unenhanced_sommerfeld_coefficient_mJ_per_K2_per_mol_of_atoms": 0.37, "density_g_per_cm3": 5.77, "volume_Å3_per_atom": 28.72, "magnetic_order": "none", "formation_energy_with_spin_orbit_eV_per_atom": -1.226, "band_gap_with_spin_orbit_eV": 0.0, "states_at_fermi_level_with_spin_orbit_per_eV_per_atom": 0.18, "dimensions_of_bonding": 3, "is_polar": true, "nearest_neighbours_Å": {"Sn–Se": 2.56, "Bi–Se": 2.73, "Sr–Se": 3.14}, "neighbours": {"Sr1": "8 Se at 3.14 to 3.46 Å", "Sr2": "8 Se at 3.23 to 3.52 Å", "Bi": "6 Se at 2.73 to 3.21 Å [BiSe₆ octahedron, uneven bonds, angles 82 to 101°]", "Sn": "4 Se (1 at 2.56, 2 at 2.60 and 1 at 2.67 Å) [SnSe₄, with angles of 90, 106, 114 and 121°]", "Se1": "2 Sn at 2.60 Å (121° apart), 1 Bi at 3.21 Å and 2 Sr at 3.29 and 3.52 Å", "Se2": "2 Bi at 2.94 Å and 3 Sr (1 at 3.14 and 2 at 3.29 Å)", "Se3": "1 Sn at 2.67 Å, 2 Bi at 3.09 Å and 3 Sr (2 at 3.46 and 1 at 3.50 Å)", "Se4": "1 Bi at 2.73 Å and 4 Sr (2 at 3.22 and 2 at 3.27 Å)", "Se5": "1 Sn at 2.56 Å and 4 Sr (2 at 3.23 and 2 at 3.28 Å)"}, "shortest_distances_of_other_pairs_Å": {"Bi–Sn": 3.84, "Sr–Bi": 3.95}, "lowest_mixture_of_other_formulas": [{"formula": "Sr4Bi6Se13", "space_group": "P2_1/m", "share_of_atoms": 0.426, "formation_energy_eV_per_atom": -1.122, "structure_is_from": "the Materials Project"}, {"formula": "SrSe", "space_group": "Fm-3m", "share_of_atoms": 0.296, "formation_energy_eV_per_atom": -2.388, "structure_is_from": "the Materials Project"}, {"formula": "SnSe2", "space_group": "P-3m1", "share_of_atoms": 0.167, "formation_energy_eV_per_atom": -0.443, "structure_is_from": "the Materials Project"}, {"formula": "SnSe", "space_group": "Pnma", "share_of_atoms": 0.111, "formation_energy_eV_per_atom": -0.478, "structure_is_from": "the Materials Project"}], "energy_above_that_mixture_meV_per_atom": 60}, "structure": {"cell": {"a": 4.525, "b": 18.393, "c": 12.423}, "sites": [["Sr", "4a", 0, 0.1124, 0], ["Sr", "4a", 0, 0.125, 0.371], ["Bi", "4a", 0, 0.2176, 0.6578], ["Sn", "4a", 0, 0.4437, 0.2301], ["Se", "4a", 0, 0.0443, 0.6284], ["Se", "4a", 0, 0.2828, 0.0071], ["Se", "4a", 0, 0.3121, 0.3218], ["Se", "4a", 0, 0.365, 0.6817], ["Se", "4a", 0, 0.4963, 0.9161]], "relaxed_in": "r²SCAN+rVV10", "before_relaxation": {"source": "a calculated one from the Alexandria database", "space_group": "Cmc2_1", "cell": {"a": 4.412, "b": 18.61, "c": 12.969}, "sites": [["Sr", "4a", 0, 0.1091, 0], ["Sr", "4a", 0, 0.1299, 0.3673], ["Bi", "4a", 0, 0.2176, 0.6531], ["Sn", "4a", 0, 0.4491, 0.2268], ["Se", "4a", 0, 0.0511, 0.6063], ["Se", "4a", 0, 0.2775, 0.0017], ["Se", "4a", 0, 0.314, 0.3122], ["Se", "4a", 0, 0.3672, 0.6802], ["Se", "4a", 0, 0.4939, 0.914]]}}, "notes_on_the_results": {"notes": ["DFT reaches this structure both by itself and after a learned potential has taken the relaxation's first steps. No distortion of lower symmetry was looked for, except any that an order of spins or orbitals brings, so the crystal may be unstable against one.", "Through its 8 Se, Sr1 shares faces with 3 Sr, edges with 3 Sr, 3 Bi and 2 Sn, and corners with 4 Sr, 3 Bi and 2 Sn. Through its 8 Se, Sr2 shares faces with 3 Sr and 1 Bi, edges with 3 Sr and 2 Bi, and corners with 4 Sr, 2 Bi and 5 Sn. Through its 6 Se, Bi shares a face with 1 Sr, edges with 5 Sr, 2 Bi and 2 Sn, and corners with 5 Sr. Through its 4 Se, Sn shares edges with 2 Sr and 2 Bi, and corners with 7 Sr and 2 Sn (Sn–Se–Sn 121°).", "The formation energy is relative to fcc Sr (ferromagnetic in r²SCAN+rVV10, unlike the real metal; the moments lower that metal by about 8 meV per Sr atom), rhombohedral Bi, grey Sn and trigonal Se.", "No moments survive from a start with parallel spins.", "Its electrons could fill whole bands, but these overlap the next by at least 1.94 eV."], "on_the_method": {"known_error": "On compounds with a large volume per atom in our tests, it missed measured formation enthalpies by 0.06 eV per atom and volumes by 1.7% on average. Its competing phases and elements may have used any of our builds. Put on one zero, their energies agreed within 0.13 meV per atom in nine of ten, but about one magnetic run in fifty ended in another state."}}, "run_times": {"relaxation_and_ground_state": ["The learned potential PET-MAD, first guess at the structure, which DFT may not use (18 atoms): 14 s on 4 vCPUs (AMD EPYC).", "r²SCAN+rVV10 single point, 2 runs (18 atoms, 20 k-points, spin-polarised): 29 to 83 s each on 4 vCPUs.", "r²SCAN+rVV10 single point, 3 runs (18 atoms): from 19 s (180 k-points) to 23 s (81 k-points, light settings) on 16 vCPUs, summing to 61 s.", "r²SCAN+rVV10 relaxation, 4 runs (18 atoms): from 47 s (48 k-points, spin-polarised, 5 steps) to 63 s (80 k-points, 12 steps) on 16 vCPUs (Intel Xeon), summing to 3.6 min.", "r²SCAN+rVV10 single point with band energies (18 atoms, 120 k-points, bands at 99 k-points): 75 s on 16 vCPUs (Intel Xeon).", "r²SCAN+rVV10 single point with density of states (18 atoms, 60 k-points, 480-point k-mesh for the density of states): 53 s on 16 vCPUs (Intel Xeon).", "r²SCAN+rVV10+SOC single point with density of states (18 atoms, 60 k-points, 480-point k-mesh for the density of states): 3.2 min on 16 vCPUs (Intel Xeon).", "Together these used 2.8 vCPU-hours."]}}